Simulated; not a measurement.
{"formula": "Mg(HF)2(AsF6)2", "space_group": "P-1", "property": "spin–orbit splittings at the band edges", "method": {"name": "r²SCAN with spin–orbit coupling", "program": "dft", "known_error": "In our tests on 11 semiconductors with no atom heavier than tellurium, r²SCAN's split-off energies were typically 5% under the measured ones (in Carrier and Wei, arXiv:cond-mat/0403409), while its gaps are usually too narrow, and its spin splittings have had only one test against measurement (Sakano et al., arXiv:1205.3005)."}, "notes": ["The bands, and so the gap, were made self-consistent with spin–orbit coupling, with no atom moved.", "The crystal has an inversion, which with time reversal keeps every level twofold, so no band's spins are split.", "Coordinates of k are in the reciprocal axes of the conventional cell.", "The remaining notes are on the crystal's structure and ground state.", "The gap of a halide in r²SCAN+rVV10 is typically 25 to 35% too narrow, by our tests."], "values": {"r²SCAN_gap_without_the_coupling_eV": 6.35, "r²SCAN_gap_with_the_coupling_eV": 6.35, "valence_top_at": "near k = (0.22, 0.03, −0.33)", "conduction_bottom_at": "Γ", "valence_spin_splitting_meV": 0, "valence_spin_splitting_coefficient_α_eV_Å": 0, "conduction_spin_splitting_meV": 0, "conduction_spin_splitting_coefficient_α_eV_Å": 0}, "structure": {"cell": {"a": 4.603, "b": 6.684, "c": 7.45, "alpha": 88.23, "beta": 88.49, "gamma": 77.62}, "sites": [["Mg", "1a", 0, 0, 0], ["As", "2i", 0.4148, 0.269, 0.2756], ["H", "2i", 0.0169, 0.3537, 0.837], ["F", "2i", 0.1666, 0.3075, 0.449], ["F", "2i", 0.1103, 0.2104, 0.8356], ["F", "2i", 0.1555, 0.4275, 0.133], ["F", "2i", 0.2572, 0.0635, 0.199], ["F", "2i", 0.3467, 0.7837, 0.9228], ["F", "2i", 0.3238, 0.8988, 0.6082], ["F", "2i", 0.4343, 0.5249, 0.6876]], "relaxed_in": "r²SCAN+rVV10", "starting_structure": "a guess, made by putting other elements into another crystal's structure, and relaxing or resizing it with learned potentials"}, "ground_state": {"method": "r²SCAN+rVV10", "program": "dft", "energy_above_hull_meV_per_atom": 7, "magnetic_order": "none"}, "notes_on_the_results": {"notes": ["Without the coupling, neither edge is a threefold level that lies clear of the other bands, so no split-off energy is given."]}, "run_times": {"this_property": ["r²SCAN single point (19 atoms, 40 k-points): 7 s on 4 vCPUs (AMD EPYC).", "r²SCAN single point (19 atoms, 192 k-points): 21 s on 16 vCPUs (Intel Xeon).", "r²SCAN single point with band energies (19 atoms, 40 k-points, bands at 153 k-points): 23 s on 16 vCPUs (Intel Xeon).", "r²SCAN single point with band energies (19 atoms, 40 k-points, bands at 22 k-points): 18 s on 4 vCPUs (Intel Xeon).", "r²SCAN+SOC single point with band energies (19 atoms, 40 k-points, with a search for the band edges over many further k-points): 10 s on 16 vCPUs (Intel Xeon).", "Together these used 16 vCPU-minutes."]}}